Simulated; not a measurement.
{"formula": "ZnGa4As4S", "space_group": "R3m", "property": "point defect", "of": {"defect": "As vacancy", "site": ["As", "3a", 0, 0, 0.9505]}, "method": {"name": "r²SCAN supercell at one k-point, searched from several starting structures in PBEsol, corrected for its size, and set against HSE06's band edges", "program": "VASP 6.6.1, with our DFT code for the band edges and the permittivity, and pydefect 0.10.1 for the correction", "known_error": "Seven anion vacancies' levels were 0.6 eV from measured ones on average; formation energies were 0.5 eV off for Schottky and Frenkel pairs, nearly all in halides, and a like calculation of neutral oxygen vacancies was 0.8 eV off."}, "caution": "Some of these results are doubtful; see the notes after them.", "structure": {"cell": {"a": 3.977, "c": 48.6}, "sites": [["Zn", "3a", 0, 0, 0], ["Ga", "3a", 0, 0, 0.1994], ["Ga", "3a", 0, 0, 0.3978], ["Ga", "3a", 0, 0, 0.6003], ["Ga", "3a", 0, 0, 0.7985], ["As", "3a", 0, 0, 0.1486], ["As", "3a", 0, 0, 0.5496], ["As", "3a", 0, 0, 0.7477], ["As", "3a", 0, 0, 0.9505], ["S", "3a", 0, 0, 0.3501]], "relaxed_in": "r²SCAN", "starting_structure": "a calculated one, made by putting other elements into a structure from the Materials Project or the Crystallography Open Database and relaxing it with the learned potential PET-OMat"}, "values": {"host_band_gap_eV": 1.42, "stable_charges": [3, 1, -1], "further_charges_may_be_stable": true, "transition_levels": [{"charges": "+3/+1", "above_valence_band_eV": 0.08, "below_conduction_band_eV": 1.35}, {"charges": "+1/-1", "above_valence_band_eV": 0.67, "below_conduction_band_eV": 0.75}], "formation_energy_with_fermi_level_at_valence_band_top_eV": {"+3": 1.73, "+2": 1.93, "+1": 1.88, "0": 2.69, "-1": 3.22}, "formation_energy_with_fermi_level_in_mid_gap_eV": 2.51, "growth_for_these_energies": {"favours_the_defect": "most", "chemical_potentials_from_elements_at_0_K_eV": {"As": -0.91}, "in_equilibrium_with": ["the phases into which the crystal would decompose, in its place", "elemental Ga", "solid GaAs from the Materials Project"]}, "opposite_growth": {"chemical_potentials_from_elements_at_0_K_eV": {"As": 0.0}, "in_equilibrium_with": ["the phases into which the crystal would decompose, in its place", "elemental As"], "adds_to_formation_energy_eV": 0.91}, "capture_of_a_carrier": {"charge_before": 0, "captures": "hole", "zero_phonon_line_eV": 0.8, "relaxation_energy_eV": 0.55, "mean_phonon_energy_meV": 15, "huang_rhys_factor": null, "classical_barrier_to_nonradiative_capture_eV": 0.03, "emission_peak_if_radiative_eV": null, "emission_width_at_300_K_eV": null}}, "ground_state": {"method": "r²SCAN", "program": "our DFT code", "energy_above_hull_meV_per_atom": 22, "magnetic_order": "none"}, "notes_on_the_results": {"notes": ["Charges from +3 to −1 were calculated, in a supercell of 70 atoms whose images lie 10.5 Å apart. There, at one mean-value k-point, away from Γ, VASP relaxed 15 defect structures with PBEsol, and then, with r²SCAN, the best at each charge that the defect held. A relaxation stops, often at its first step in the second functional, once it is predicted to gain under 4 meV more in the first or 8 meV in the second, and that gain is counted. One that runs out of steps may have up to 50 meV left. The size correction (after Kumagai and Oba) uses a static permittivity of 12.3 to 12.8 by axis. Of three sites it is on the one that is lowest at a charge of +3, by 0.47 and 0.61 eV in PBEsol. Its other charges were started only there, and on another site its levels may differ. Of the four sites that As has, only three were calculated.", "Aligned by the mean electrostatic potential, HSE06's valence-band top lies 0.16 eV below r²SCAN's, and its conduction-band bottom 0.24 eV above r²SCAN's, whose gap is 1.02 eV with the supercell's settings. Unless it is said below, a deep level stays put while those edges move, so its depth changes by that edge's shift.", "The level (+3/+1) takes more than one electron at once (negative U), and there the charge +2 lies 0.13 eV higher. The level (+1/−1) takes more than one electron at once (negative U), and there the charge 0 lies 0.13 eV higher.", "At a charge of +3, its nearest Zn (at first 2.41 Å away) moves about 0.65 Å outwards, and its 3 nearest Ga (at first 2.44 Å away) move about 0.5 Å outwards. At a charge of +1, its nearest Zn (at first 2.41 Å away) moves about 0.55 Å outwards, and its 3 nearest Ga (at first 2.44 Å away) move by up to 0.3 Å outwards and 0.5 Å inwards. At a charge of −1, one Zn atom nearby moves 1.2 Å, and then has 1 Ga at 2.50 Å and 2 S at 2.52 Å.", "These energies put the crystal 22 meV per atom above its competing phases of other formulas, which is within the functional's error, so it is taken as level with them, which narrows the chemical potentials' range or fixes them.", "At a charge of 0 the defect can capture a hole from the valence-band top, which frees 0.80 eV. The atoms then move, by 14.4 amu^½ Å in mass-weighted distance, and give 0.55 eV to phonons, so the emission peaks at 0.25 eV. Of that relaxation, 0.06 eV is the correction for the cell's size, mostly for the ions' polarisation beyond it. The motion and its forces are only those within the cell. By the forces that set off that motion, the phonons' mean energy is 15 meV, and so the Huang–Rhys factor is 37. That makes the band 0.22 eV wide at half its height in the cold, and 0.40 eV at 300 K. The two states' parabolas cross 0.03 eV up, which is the classical barrier to capture without light. Any error in HSE06's gap passes into these energies. This capture is at the level (+1/0), 0.80 eV above the valence-band top and 0.62 eV below the conduction-band bottom. That isn't among the levels above, since the state at a charge of 0 misses being stable by 0.13 eV where it comes nearest. In that state, with one unpaired electron and 37% of the atoms' spin on two Ga, one Zn atom nearby moves 1.0 Å towards the site, and then has 2 S at 2.54 Å and 1 Ga at 2.59 Å. Stiff modes rule the phonons' mean energy, and far softer ones the atoms' motion, so that Huang–Rhys factor can't be trusted. By these energies so much of what the capture frees goes to phonons that it would hardly give light, so its peak and width are only for information. In our tests in GaN, this method's emission peaks were 0.15 to 0.9 eV too low.", "That near the valence-band top, and at so high a charge, (+3/+1) may not lie in the gap at all, given the error of the correction for the cell's size.", "These further numbers aren't settled. At a charge of 0 the search for a trapped hole found one that is bound by 0.56 eV, but only 16% of it lies on its leading atom. The distortion that traps the hole costs 0.51 eV, so that its light would peak at 0.35 eV.", "A separate search, for the crystal's doping limits, found this defect lower, with a formation energy at the valence-band top of 2.89 eV at a charge of −1, 4.08 eV at −2, 5.20 eV at −3 and 7.14 eV at −4, though perhaps on another site. So a stable charge or a level may be missing or wrong here.", "The level (+3/+1) lies inside r²SCAN's own valence band, and would leave the gap if it moved with that edge to HSE06's. Only the nearest neighbours are listed, so longer bonds may be left out.", "The remaining notes are on the crystal's structure and ground state.", "At its size, the gap in r²SCAN is typically 20 to 40% too narrow, by our tests, and can be under half the real one."]}, "run_times": {"this_property": ["Our DFT code, r²SCAN single point (10 atoms, 49 k-points): 7 s on 4 vCPUs (Intel Xeon 6975P-C).", "Our DFT code, HSE06 single point with band energies (10 atoms, 100 k-points, bands at 2 k-points): 1.9 min on 16 vCPUs (AMD EPYC).", "Our DFT code, r²SCAN single point with band energies (10 atoms, 100 k-points, bands at 4 k-points): 11 s on 4 vCPUs (AMD EPYC).", "Our DFT code, r²SCAN DFPT Γ-point phonons, permittivity and Born charges with their ground state (10 atoms, 121 k-points, 484-point k-mesh for the density and further k-points of its own for the field's response): 3.0 min on 16 vCPUs (AMD EPYC).", "pydefect, finite-size charge corrections, 23 runs: 2 to 3 s each on 4 vCPUs, summing to 47 s.", "Its runs, timed or not, include those on the perfect crystal, and any on an element, but not those behind its hull of competing phases."]}}